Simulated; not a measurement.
{"formula": "LiCrBO3", "space_group": "P-1", "property": "band gap", "method": {"name": "HSE06, without phonons or spin–orbit coupling", "program": "dft", "known_error": "In our tests on 44 magnetic insulators of 3d metals, HSE06 missed the measured gap, mostly an edge of absorption, by 0.7 eV on average, and was usually too wide."}, "notes": ["Whether the gap is direct is judged in the zone of the magnetic cell, which is twice as large as the crystal's primitive cell and folds its bands.", "Excitations within a partly filled d shell can absorb light far below this gap.", "The remaining notes are on the crystal's structure and ground state.", "r²SCAN+U can choose the wrong magnetic order, or give one to a crystal that really has none."], "caution": "The crystal's structure or ground state is in some doubt; see the notes after the results.", "values": {"band_gap_eV": 3.68, "gap_type": "indirect", "least_direct_gap_eV": 3.72, "sizes_of_the_largest_moments_within_atomic_spheres_μB": {"Cr": 3.12}}, "structure": {"cell": {"a": 5.24, "b": 5.24, "c": 5.63, "alpha": 90.98, "beta": 114.83, "gamma": 119.37}, "sites": [["Li", "2i", 0.0377, 0.1101, 0.3028], ["Cr", "2i", 0.3394, 0.7263, 0.2526], ["B", "2i", 0.3184, 0.5791, 0.7438], ["O", "2i", 0.148, 0.6473, 0.8414], ["O", "2i", 0.2546, 0.2915, 0.7068], ["O", "2i", 0.4668, 0.1997, 0.3315]], "relaxed_in": "r²SCAN+U (U = 1 eV on Cr)", "starting_structure": "a calculated one from the Materials Project"}, "ground_state": {"method": "r²SCAN+U", "program": "dft", "energy_above_hull_meV_per_atom": 111, "band_gap_eV": 2.07, "magnetic_order": "antiferromagnetic"}, "notes_on_the_results": {"notes": ["The remaining notes are on the crystal's structure and ground state.", "Another structure of this formula, one from the Materials Project in space group P-6, lies 9 meV per atom below the crystal.", "The lowest calculated mixture of competing phases rests on the fitted energy of Cr, with which that metal's compounds are usually off by 0.1 eV for each of its atoms, and seldom by over 0.3. Alloys and other metal-rich compounds of Cr are left out in r²SCAN+U, and one of them might lower the mixture."]}, "run_times": {"this_property": ["HSE06 single point with band energies (24 atoms, 32 k-points, bands at 1 k-point, spin-polarised): 61 s on 16 vCPUs (Intel Xeon)."]}}